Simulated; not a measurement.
{"kind": "the pinning of a ferroelectric domain wall by a point defect", "material": "AlN", "phase": "wurtzite (P6₃mc), whose non-polar parent has flat hexagonal layers. That phase is assumed, and needn't be the stable one, nor switch in practice", "condition": "on its own relaxed lattice", "wall": "180° wall on (21-30), an IDB* with a kink every 2½ cells, whose step moves those kinks", "defect": "B in place of Al paired with Sc in place of Al, neutral", "site": "at (0.333, 0.667, 0) and (−0.333, 0.333, −0.5) of the non-polar parent's cell", "method": "Plane-wave PAW DFT at 0 K, with no applied field and no zero-point energy, in our DFT code, whose builds are named with the runs below. The main method is r²SCAN+rVV10, on whose forces the structures were relaxed. The periodic cell has 216 sites and two walls, and is 27 Å long. Its vectors are held at the clean cell's, midway through a step. The defect repeats every 8.2 Å along the wall, one to 82 Å², and every energy is for that area. One wall was put at 8 places, 1.0 Å apart. At each, the defect began on its own site, wherever the switching had carried that, and its diffusion wasn't searched. Deep in a domain the defect lies 8.6 Å or more from either wall. Each time DFT relaxed it, the learned potential PET-MAD then relaxed 11 shaken copies, and DFT tried the lowest other forms that it found, and those from the wall's other places, if any. A wall's stated distance leaves out any slide or lean of under a fifth of a step. At its lowest place, the host's moves and any empty site count from a clean cell whose wall lies only about there, which can shift them by 0.1 Å or more. A climbing elastic band joins each place to the next. It began on the clean wall's path, and on another too where PET-MAD found a lower one from other orders of the moving rows. The values in r²SCAN, PBEsol, LDA and HSE06 are single points on the main method's structures, stretched to each one's own lattice, which tend to agree better than separate relaxations would. VASP 6.6.1 repeated the main method's points, with its own PAW potentials at 600 eV, and a roughly converged run put another spin state of one structure 5.0 eV higher. Our DFT code's energies are on a shifted 2×2×1 k-mesh, at a cutoff of 540 eV (510 in HSE06). Its search for lower electronic states was on for each of those points, which were closed shells, without spin.", "numerical_checks": "For 55 cases in AlN, GaN and ZnO, a cell of 1.5 or 2 times the area, with longer columns, changed 54 bindings by 0.012 eV on average (7% of their mean size, and 0.15 eV at most, though some under 0.04 eV rose by half or more), and one by 0.22 eV, or 46% (GaN's N vacancy with a charge of +3, which took another form in the wider cell). But the barrier through the defect, less the clean wall's, fell in 46 of the 47 that have one, on average by about 100% of its mean size, and in nine enough to change its sign. For three defects in PbTiO₃, at 2.25 times the area, those two changes were 27% and 87%. For six at HfO₂'s Pbca wall, at twice the area, they were 7% and 104%, and for a charged vacancy the second changed sign. At another of HfO₂'s (010) walls three bindings fell by 8 to 38%, most for a charged vacancy that had held the wall partway through a step. So barriers, and such bindings, hold only for the cell that is named. Other walls of fluorites, and the niobates, hadn't been compared so. In 16 cases VASP's bindings on the same structures differed by 4% on average. Three times as many shaken copies changed none of 15 defects in AlN, HfO₂ and PbTiO₃ by over 1 meV, but shakes can miss a lower form altogether. Only fluorites can have had such starts, and the method says if they did. ", "series": ["The 180° wall on (21-30), an IDB* with a kink every 2½ cells, whose step moves those kinks, in AlN, on its own relaxed lattice, with a defect at (0.333, 0.667, 0) and (−0.333, 0.333, −0.5) of the non-polar parent's cell, in a supercell of 216 sites, changing the defect"], "lab_check": "No measured barrier or binding energy was found, nor any directly measured wall energy, so those are unchecked. The main method met five of six marks on walls' structure and gap, which were set beforehand. At GaN's (10-10) wall one domain's Ga layers lie 7.5 pm along c from the other's N layers, against a measured 8 ± 1 (7% less), and the wall expands by 4.7 pm, against 0 ± 4, which is the miss (1.7% of the planes' spacing; Labat et al., doi:10.1021/acsnano.5b03857). That plane is lower than (11-20), as is seen. The gap there is unchanged within 0.4%, where luminescence suggests a fall of 0.55% (arXiv:1607.04036). That met its mark only barely, so small changes of a gap shouldn't be trusted. In GaN with 31% Sc, the steps between facing columns are 2% larger for the metals, and 15% smaller for N, than those imaged in a film that its authors modelled at that share (arXiv:2312.08645).", "frame": "The wall lies in the xy plane, with the domain A above it and B below, and a step moves it upwards, so that B grows. From the non-polar parent, A's cations are shifted against its anions towards +x, and B's towards −x, and at a 90° wall both towards +z as well. A row is a line of atoms along x.", "meanings": "The binding energy is how far the lowest of the wall's places lies below the defect deep in the domain that it prefers. It's about zero or negative for a defect that repels the wall. The highest climb is the largest rise from any place to a later one as the wall passes, where steps beyond those calculated are taken to have the clean barrier.", "binding_energy_eV": {"r²SCAN+rVV10": 0.16, "r²SCAN": 0.16, "PBEsol": 0.151, "LDA": 0.153, "HSE06": 0.158, "r²SCAN+rVV10 in VASP": 0.162}, "energy_deep_in_B_less_that_deep_in_A_eV": {"r²SCAN+rVV10": -0.096, "r²SCAN": -0.094, "PBEsol": -0.083, "LDA": -0.088, "HSE06": -0.091, "r²SCAN+rVV10 in VASP": -0.093}, "clean_wall's_barrier_eV": {"r²SCAN+rVV10": 1.025, "r²SCAN": 1.027, "PBEsol": 0.94, "LDA": 0.976, "HSE06": 1.011, "r²SCAN+rVV10 in VASP": 1.038}, "highest_climb_to_pass_the_defect_upwards_and_downwards_eV": {"r²SCAN+rVV10": [1.185, 1.337], "r²SCAN": [1.188, 1.339], "PBEsol": [1.091, 1.21], "LDA": [1.13, 1.257], "HSE06": [1.17, 1.305], "r²SCAN+rVV10 in VASP": [1.2, 1.347]}, "agreement": "The methods agree on the sign of the defect's binding energy to the wall, and span 6% of the largest value. The methods agree on the sign of the highest climb to pass the defect, in the harder direction, less the clean wall's barrier, and span 13% of the largest value.", "as_the_wall_passes": {"states": ["defect deep in A", "wall 3.6 Å below the pair's middle", "top of band 1", "wall 2.5 Å below the pair's middle", "top of band 2", "wall 1.5 Å below the pair's middle", "top of band 3", "wall 0.5 Å below the pair's middle", "top of band 4", "wall 0.5 Å above the pair's middle", "top of band 5", "wall 1.5 Å above the pair's middle", "top of band 6", "wall 2.5 Å above the pair's middle", "top of band 7", "wall 3.6 Å above the pair's middle", "defect deep in B"], "energies_eV": {"r²SCAN+rVV10": [0.0, 0.036, 1.077, 0.052, 1.081, 0.029, 0.647, -0.158, 0.796, -0.228, 0.634, -0.192, 0.754, -0.256, 0.791, -0.179, -0.096], "r²SCAN": [0.0, 0.036, 1.08, 0.052, 1.084, 0.036, 0.659, -0.156, 0.799, -0.226, 0.628, -0.199, 0.751, -0.254, 0.795, -0.177, -0.094], "PBEsol": [0.0, 0.025, 0.971, 0.035, 0.975, -0.004, 0.575, -0.165, 0.709, -0.224, 0.628, -0.177, 0.69, -0.235, 0.719, -0.163, -0.083], "LDA": [0.0, 0.027, 1.011, 0.038, 1.016, -0.005, 0.597, -0.168, 0.742, -0.229, 0.67, -0.174, 0.723, -0.241, 0.748, -0.17, -0.088], "HSE06": [0.0, 0.03, 1.054, 0.045, 1.055, 0.023, 0.635, -0.166, 0.771, -0.236, 0.651, -0.201, 0.737, -0.249, 0.78, -0.173, -0.091], "r²SCAN+rVV10 in VASP": [0.0, 0.037, 1.087, 0.053, 1.093, 0.033, 0.662, -0.155, 0.81, -0.224, 0.631, -0.189, 0.767, -0.255, 0.804, -0.176, -0.093]}}, "in_r²SCAN+rVV10": {"clean_wall_energy_mJ_per_m2": 292, "single_domain": {"lattice_Å": {"a": 3.104, "c": 4.973}, "change_of_polarisation_as_the_wall_passes_by_Berry_phases_µC_per_cm2": 269.7}, "deep_in_A": {"B in place of Al": {"distances_to_the_nearest_counter_ions_Å": [1.64, 1.65, 1.69, 1.7, 3.24], "Bader_charge": 2.18}, "Sc in place of Al": {"distances_to_the_nearest_counter_ions_Å": [2.02, 2.04, 2.05, 2.1, 3.1], "Bader_charge": 1.88}, "from_the_first_part_to_the_second_Å": [-2.55, -0.57, -1.65], "furthest_move_of_a_host_atom": "N, by 0.30 Å"}, "deep_in_B": {"B in place of Al": {"distances_to_the_nearest_counter_ions_Å": [1.59, 1.65, 1.66, 1.78, 3.13], "Bader_charge": 2.18}, "Sc in place of Al": {"distances_to_the_nearest_counter_ions_Å": [2.03, 2.03, 2.06, 2.1, 2.79], "Bader_charge": 1.89}, "from_the_first_part_to_the_second_Å": [-2.29, -0.6, -1.74], "furthest_move_of_a_host_atom": "N, by 0.34 Å"}, "at_the_lowest_of_the_wall's_places": {"B in place of Al": {"distances_to_the_nearest_counter_ions_Å": [1.57, 1.63, 1.63, 1.83, 3.15], "Bader_charge": 2.2}, "Sc in place of Al": {"distances_to_the_nearest_counter_ions_Å": [2.03, 2.03, 2.08, 2.1, 2.79], "Bader_charge": 1.89}, "from_the_first_part_to_the_second_Å": [-2.28, -0.62, -1.76], "furthest_move_of_a_host_atom": "N, by 0.36 Å"}}, "from_the_last_filled_level_to_the_first_empty_one_on_the_k-mesh_deep_in_A_deep_in_B_and_at_the_lowest_place_eV": {"r²SCAN+rVV10": [5.24, 5.14, 5.12], "HSE06": [6.11, 6.09, 6.08], "with_the_walls_and_no_defect": {"r²SCAN+rVV10": 5.59, "HSE06": 6.35}}, "structure_in_r²SCAN+rVV10": {"about": "The atoms within 3.9 Å of the first-named part of the defect at the lowest of the wall's places, in Å from it.", "atoms": ["B 0.000 0.000 0.000", "N -1.572 0.026 0.090", "N 0.578 1.511 0.175", "N 0.578 -1.077 1.077", "N 0.507 -0.590 -1.653", "Al -2.357 1.713 0.244", "Al -2.364 -1.204 1.261", "Sc -2.281 -0.617 -1.758", "Al 2.504 -1.196 1.169", "Al 0.052 -2.894 0.834", "Al 2.509 1.664 0.171", "Al 0.043 2.818 -1.121", "Al 0.684 -0.582 2.940", "Al 0.690 2.300 1.937", "Al 2.466 -0.624 -1.780", "N 3.147 -0.042 -0.127", "Al 0.070 0.567 -3.150", "Al 0.071 -2.424 -2.118", "N 0.122 1.156 3.298", "N -1.843 2.855 -1.131", "N -1.856 -2.941 0.863", "N 0.648 2.322 -2.828", "N 0.651 -3.626 -0.775", "N -1.804 0.640 -3.281", "N -1.804 -2.548 -2.177", "N -2.334 2.349 2.000", "N -2.338 -0.598 3.028"]}, "run_times": ["r²SCAN+rVV10 relaxation of the unit cell in our DFT code, with starts or steps proposed by the learned potential PET-MAD, and its Berry phases (4 atoms): 26 s on 8 vCPUs (AMD EPYC).", "r²SCAN+rVV10 relaxations and elastic bands of a clean wall in our DFT code, with starts or steps proposed by the learned potential PET-MAD (108 atoms): 710 s on 8 vCPUs (AMD EPYC).", "r²SCAN+rVV10 single points in our DFT code, with a search for lower electronic states, 2 runs (108 to 216 atoms): 142 to 404 s each on 8 vCPUs (AMD EPYC).", "r²SCAN+rVV10 relaxations and elastic bands of the clean wall in the defect's cell, in our DFT code, with starts or steps proposed by the learned potential PET-MAD (216 atoms): 2,170 s on 16 vCPUs (AMD EPYC).", "r²SCAN+rVV10 relaxations of the defect with the wall at one place, in our DFT code, with starts or steps proposed by the learned potential PET-MAD, 10 runs (216 atoms): 97 to 255 s each on 16 vCPUs (AMD EPYC, Intel Xeon).", "r²SCAN+rVV10 relaxations in our DFT code, where the defect's forms at the wall's places differed, from each other's (216 atoms): 231 s on 16 vCPUs (AMD EPYC).", "r²SCAN+rVV10 elastic bands of one step of the wall, in our DFT code, with starts or steps proposed by the learned potential PET-MAD, 7 runs (216 atoms): 504 to 1,882 s each on 16 vCPUs (AMD EPYC, Intel Xeon).", "r²SCAN relaxation of the unit cell in our DFT code, with starts or steps proposed by the learned potential PET-MAD, and its Berry phases (4 atoms): 22 s on 8 vCPUs (AMD EPYC).", "r²SCAN single points in our DFT code, with a search for lower electronic states (216 atoms): 356 s on 8 vCPUs (AMD EPYC).", "PBEsol relaxation of the unit cell in our DFT code, with starts or steps proposed by the learned potential PET-MAD, and its Berry phases (4 atoms): 20 s on 8 vCPUs (AMD EPYC).", "PBEsol single points in our DFT code, with a search for lower electronic states (216 atoms): 223 s on 8 vCPUs (AMD EPYC).", "LDA relaxation of the unit cell in our DFT code, with starts or steps proposed by the learned potential PET-MAD, and its Berry phases (4 atoms): 17 s on 8 vCPUs (AMD EPYC).", "LDA single points in our DFT code, with a search for lower electronic states (216 atoms): 212 s on 8 vCPUs (AMD EPYC).", "HSE06 relaxation of the unit cell in our DFT code, with starts or steps proposed by the learned potential PET-MAD (4 atoms): 19 s on 8 vCPUs (AMD EPYC).", "HSE06 single points in our DFT code, with a search for lower electronic states, 2 runs (216 atoms): 95 to 168 s each on one H200.", "r²SCAN+rVV10 single points in our DFT code, with a search for lower electronic states (216 atoms): 1,326 s on 16 vCPUs (Intel Xeon).", "r²SCAN single points in our DFT code, with a search for lower electronic states (216 atoms): 1,236 s on 16 vCPUs (Intel Xeon).", "PBEsol single points in our DFT code, with a search for lower electronic states (216 atoms): 690 s on 16 vCPUs (Intel Xeon).", "LDA single points in our DFT code, with a search for lower electronic states (216 atoms): 398 s on 16 vCPUs (Intel Xeon)."]}